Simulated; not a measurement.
{"formula": "Sn2GeF8", "space_group": "C2/m", "property": "Seebeck coefficient against doping and temperature", "of": {"carriers": "holes"}, "method": {"name": "Boltzmann equation at a constant relaxation time, on r²SCAN's bands with spin–orbit coupling and without rVV10", "program": "The DFT code and BoltzTraP2 26.3.1", "known_error": "In our only tests with gaps over 1 eV in r²SCAN, on three oxides and TiCoSb, whose gaps reach 2.2 eV, it fell short of all 14 measured coefficients, typically by a third."}, "notes": ["BoltzTraP2 interpolated the bands from 439 k-points that symmetry leaves distinct, and misses further points near the edges by about 1 meV.", "Each mass is that of one parabolic band with as many holes and the same conductivity or Seebeck coefficient.", "The values without an axis are for grains of all orientations side by side. In so low a symmetry the axes are the conductivity's principal ones, which are found anew at each doping and temperature.", "While one sign of carrier conducts, the coefficient depends on how the relaxation time changes with energy, and not on its length. The second set of values has scattering in proportion to the density of states, which in doped crystals missed measurements by more, nearly always falling short, and sometimes had the wrong sign.", "Doping only moves the Fermi level in the static crystal's bands, which is crude at 10²¹ per cm³. Phonon drag and polarons are left out, and whether the crystal can be so doped or so heated isn't calculated.", "The remaining notes are on the crystal's structure and ground state.", "The gap of a halide in r²SCAN+rVV10 is typically 25 to 35% too narrow, by our tests."], "caution": "Some of these results are doubtful; see the notes after them.", "values": {"net_doping_per_cm3": [1e+18, 1e+19, 1e+20, 1e+21], "seebeck_coefficient_microvolt_per_K": {"300 K": [738, 540, 343, 152], "600 K": [788, 589, 391, 190], "900 K": [806, 608, 409, 207]}, "seebeck_coefficient_with_scattering_by_density_of_states_microvolt_per_K": {"300 K": [686, 488, 293, 122], "600 K": [775, 577, 380, 188], "900 K": [819, 621, 423, 228]}, "seebeck_coefficient_by_axis_microvolt_per_K": {"best conducting": {"300 K": [743, 544, 347, 154], "600 K": [787, 589, 390, 189], "900 K": [802, 603, 404, 202]}, "second": {"300 K": [739, 540, 343, 155], "600 K": [791, 592, 394, 194], "900 K": [808, 610, 411, 209]}, "third": {"300 K": [721, 522, 325, 134], "600 K": [779, 581, 383, 185], "900 K": [817, 619, 421, 224]}}, "conductivity_over_relaxation_time_1e18_per_ohm_m_s": {"300 K": [0.0092, 0.092, 0.91, 8.1], "600 K": [0.0066, 0.066, 0.65, 6.0], "900 K": [0.0051, 0.051, 0.51, 4.7]}, "conductivity_over_relaxation_time_by_axis_1e18_per_ohm_m_s": {"best conducting": {"300 K": [0.013, 0.13, 1.3, 12], "600 K": [0.0098, 0.098, 0.97, 9.0], "900 K": [0.0076, 0.076, 0.75, 7.0]}, "second": {"300 K": [0.011, 0.11, 1.1, 9.4], "600 K": [0.0078, 0.078, 0.77, 7.2], "900 K": [0.0061, 0.061, 0.61, 5.7]}, "third": {"300 K": [0.0034, 0.034, 0.33, 2.7], "600 K": [0.0021, 0.021, 0.21, 1.9], "900 K": [0.0017, 0.017, 0.17, 1.5]}}, "fermi_level_below_the_valence_band_top_eV": {"300 K": [-0.16, -0.1, -0.04, 0.03], "600 K": [-0.38, -0.26, -0.14, -0.01], "900 K": [-0.61, -0.43, -0.25, -0.06]}, "conductivity_mass_in_electron_masses": {"300 K": [3.1, 3.1, 3.1, 3.5], "600 K": [4.3, 4.3, 4.3, 4.7], "900 K": [5.5, 5.5, 5.5, 5.9]}, "seebeck_mass_in_electron_masses": {"300 K": [6.7, 6.7, 6.6, 6.2], "600 K": [4.9, 4.9, 4.8, 4.4], "900 K": [3.7, 3.7, 3.7, 3.4]}, "highest_power_factor_over_relaxation_time_1e10_W_per_m_K2_s": {"300 K": 19, "600 K": 22, "900 K": 20}, "doping_at_that_power_factor_per_cm3": {"300 K": 7e+20, "600 K": 1e+21, "900 K": 1e+21}, "seebeck_coefficient_at_that_power_factor_microvolt_per_K": {"300 K": 177, "600 K": 194, "900 K": 207}, "gap_of_these_bands_eV": 4.16}, "structure": {"cell": {"a": 9.406, "b": 7.13, "c": 5.32, "beta": 105.67}, "sites": [["Sn", "4i", 0.355, 0, 0.7097], ["Ge", "2a", 0, 0, 0], ["F", "4i", 0.1148, 0, 0.7795], ["F", "4i", 0.3999, 0, 0.1167], ["F", "8j", 0.1152, 0.1785, 0.1966]], "relaxed_in": "r²SCAN+rVV10", "starting_structure": "a calculated one from the Alexandria database"}, "ground_state": {"method": "r²SCAN+rVV10", "program": "dft", "energy_above_hull_meV_per_atom": 24, "magnetic_order": "none"}, "notes_on_the_results": {"notes": ["The bands have a gap of 4.16 eV, against a gap of 4.18 eV without spin–orbit coupling.", "Within 0.3 eV of their top, the valence bands have maxima at a point near k = (0.31, 0.42, −0.29) (4 valleys). Here k is in the reciprocal axes of the conventional cell. Valleys with a barrier of under 15 meV between them count as one.", "The highest power factor is sought among the dopings of 10¹⁷ to 10²¹ per cm³ that give the coefficient the carriers' own sign, and leave the Fermi level within 0.5 eV of the gap. At 900 K it is still rising at one of those limits."]}, "run_times": {"this_property": ["r²SCAN single point, 2 runs (11 atoms): 7 s (60 k-points) and 10 s (245 k-points) on 4 vCPUs (AMD EPYC).", "r²SCAN single point with band energies (11 atoms, 60 k-points, bands at 119 k-points): 7 s on 16 vCPUs (AMD EPYC).", "r²SCAN single point with band energies, 2 runs (11 atoms, 60 k-points): 11 s (bands at 68 k-points) and 11 s (bands at 53 k-points) on 4 vCPUs (AMD EPYC).", "r²SCAN+SOC single point with band energies, 3 runs (11 atoms, 60 k-points): from 17 s (bands at 72 k-points) to 34 s (bands at 300 k-points) on 16 vCPUs (AMD EPYC), summing to 69 s.", "BoltzTraP2, band interpolation and Boltzmann transport (11 atoms, 5 bands, 439 irreducible k-points): 6 s on 4 vCPUs (Intel Xeon).", "BoltzTraP2, band interpolation and search for valleys (11 atoms, 5 bands, 439 irreducible k-points): 4 s on 4 vCPUs (Intel Xeon).", "Together these used 24 vCPU-minutes."]}}